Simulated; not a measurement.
{"formula": "BiTa7O19", "space_group": "P6_322", "property": "infrared spectrum", "method": {"name": "r²SCAN, from the harmonic vibrations at Γ and the Born charges", "program": "dft", "known_error": "In our tests of r²SCAN on 200 measured infrared and Raman lines of 41 crystals, half of the frequencies were within 1.6% and nine in ten within 7%, soft ones worst, but no intensity was compared with a measurement."}, "notes": ["By symmetry, the optical modes are 12A1 + 27E2, seen in Raman spectra alone; 14A2, seen in infrared spectra alone; 26E1, seen in both Raman and infrared spectra; and 14B1 + 13B2, seen in neither.", "Only a few kinds of bond are examined in naming a mode's motion, so it may also stretch others.", "The lines are at their harmonic, transverse frequencies. Stability away from Γ wasn't calculated. Intensities are areas, averaged over directions and for a mole of the formula as it's written. A relative one has the largest as 100, and is null where symmetry forbids the line. Brackets give the direction of the field that is absorbed. Only the main shares of the kinetic energy are given.", "The values leave out spin–orbit coupling.", "The remaining notes are on the crystal's structure and ground state.", "With spin–orbit coupling a gap in r²SCAN is usually too narrow, so it needn't be nearer the real one than the gap without."], "caution": "Some of these results are doubtful; see the notes after them.", "values": {"infrared_active_lines": 40, "strongest_line_cm-1": 485, "its_intensity_km_per_mol": 8035, "total_intensity_km_per_mol": 49038, "highest_polar_longitudinal_frequency_cm-1": 996, "lines": [{"frequency_cm-1": 40, "symmetry": "E2", "relative_intensity": null, "raman_active": true, "kinetic_energy": "Ta 61%, Bi 29%"}, {"frequency_cm-1": 46, "symmetry": "E2", "relative_intensity": null, "raman_active": true, "kinetic_energy": "Ta 86%"}, {"frequency_cm-1": 52, "symmetry": "A2 (∥ c)", "relative_intensity": 2, "raman_active": false, "kinetic_energy": "Bi 78%, Ta 17%"}, {"frequency_cm-1": 55, "symmetry": "B1", "relative_intensity": null, "raman_active": false, "kinetic_energy": "Bi 87%"}, {"frequency_cm-1": 57, "symmetry": "E1 (⊥ c)", "relative_intensity": 0, "raman_active": true, "kinetic_energy": "Ta 93%"}, {"frequency_cm-1": 58, "symmetry": "E2", "relative_intensity": null, "raman_active": true, "kinetic_energy": "Ta 56%, Bi 42%"}, {"frequency_cm-1": 62, "symmetry": "E1 (⊥ c)", "relative_intensity": 0, "raman_active": true, "kinetic_energy": "Bi 70%, Ta 27%"}, {"frequency_cm-1": 91, "symmetry": "E1 (⊥ c)", "relative_intensity": 0, "raman_active": true, "kinetic_energy": "Ta 96%"}, {"frequency_cm-1": 91, "symmetry": "B2", "relative_intensity": null, "raman_active": false, "kinetic_energy": "Ta 78%, O 22%"}, {"frequency_cm-1": 122, "symmetry": "E2", "relative_intensity": null, "raman_active": true, "kinetic_energy": "Ta 77%"}, {"frequency_cm-1": 126, "symmetry": "B1", "relative_intensity": null, "raman_active": false, "kinetic_energy": "Ta 74%, O 23%"}, {"frequency_cm-1": 138, "symmetry": "E1 (⊥ c)", "relative_intensity": 53, "raman_active": true, "kinetic_energy": "Ta 49%, O 46%"}, {"frequency_cm-1": 139, "symmetry": "A2 (∥ c)", "relative_intensity": 41, "raman_active": false, "kinetic_energy": "O 82%, Ta 16%"}, {"frequency_cm-1": 141, "symmetry": "E2", "relative_intensity": null, "raman_active": true, "kinetic_energy": "Ta 63%, O 29%"}, {"frequency_cm-1": 149, "symmetry": "E2", "relative_intensity": null, "raman_active": true, "kinetic_energy": "Ta 54%, O 46%"}, {"frequency_cm-1": 151, "symmetry": "A2 (∥ c)", "relative_intensity": 36, "raman_active": false, "kinetic_energy": "O 50%, Ta 49%"}, {"frequency_cm-1": 152, "symmetry": "E1 (⊥ c)", "relative_intensity": 9, "raman_active": true, "kinetic_energy": "O 53%, Ta 47%"}, {"frequency_cm-1": 155, "symmetry": "E2", "relative_intensity": null, "raman_active": true, "kinetic_energy": "Ta 57%, O 42%"}, {"frequency_cm-1": 157, "symmetry": "A1", "relative_intensity": null, "raman_active": true, "kinetic_energy": "Ta 71%, O 29%"}, {"frequency_cm-1": 158, "symmetry": "B1", "relative_intensity": null, "raman_active": false, "kinetic_energy": "Ta 79%, O 21%"}, {"frequency_cm-1": 160, "symmetry": "B2", "relative_intensity": null, "raman_active": false, "kinetic_energy": "Ta 74%, O 26%"}, {"frequency_cm-1": 164, "symmetry": "A2 (∥ c)", "relative_intensity": 0, "raman_active": false, "kinetic_energy": "Ta 75%, O 25%"}, {"frequency_cm-1": 169, "symmetry": "E1 (⊥ c)", "relative_intensity": 12, "raman_active": true, "kinetic_energy": "O 69%, Ta 31%"}, {"frequency_cm-1": 172, "symmetry": "A1", "relative_intensity": null, "raman_active": true, "kinetic_energy": "Ta 69%, O 31%"}, {"frequency_cm-1": 176, "symmetry": "E2", "relative_intensity": null, "raman_active": true, "kinetic_energy": "O 64%, Ta 34%"}, {"frequency_cm-1": 177, "symmetry": "E1 (⊥ c)", "relative_intensity": 0, "raman_active": true, "kinetic_energy": "Ta 64%, O 29%"}, {"frequency_cm-1": 180, "symmetry": "B2", "relative_intensity": null, "raman_active": false, "kinetic_energy": "O 69%, Ta 31%"}, {"frequency_cm-1": 182, "symmetry": "B1", "relative_intensity": null, "raman_active": false, "kinetic_energy": "O 82%, Ta 17%"}, {"frequency_cm-1": 202, "symmetry": "A2 (∥ c)", "relative_intensity": 8, "raman_active": false, "kinetic_energy": "O 82%, Ta 18%"}, {"frequency_cm-1": 205, "symmetry": "E2", "relative_intensity": null, "raman_active": true, "kinetic_energy": "O 63%, Ta 37%"}, {"frequency_cm-1": 207, "symmetry": "A1", "relative_intensity": null, "raman_active": true, "kinetic_energy": "O 85%"}, {"frequency_cm-1": 210, "symmetry": "B1", "relative_intensity": null, "raman_active": false, "kinetic_energy": "Ta 52%, O 41%"}, {"frequency_cm-1": 211, "symmetry": "E1 (⊥ c)", "relative_intensity": 14, "raman_active": true, "kinetic_energy": "O 79%, Ta 21%"}, {"frequency_cm-1": 216, "symmetry": "B2", "relative_intensity": null, "raman_active": false, "kinetic_energy": "O 92%"}, {"frequency_cm-1": 226, "symmetry": "A2 (∥ c)", "relative_intensity": 17, "raman_active": false, "kinetic_energy": "Ta 63%, O 32%"}, {"frequency_cm-1": 227, "symmetry": "B1", "relative_intensity": null, "raman_active": false, "kinetic_energy": "Ta 57%, O 43%"}, {"frequency_cm-1": 229, "symmetry": "E1 (⊥ c)", "relative_intensity": 8, "raman_active": true, "kinetic_energy": "O 55%, Ta 44%"}, {"frequency_cm-1": 234, "symmetry": "E2", "relative_intensity": null, "raman_active": true, "kinetic_energy": "O 95%"}, {"frequency_cm-1": 246, "symmetry": "A1", "relative_intensity": null, "raman_active": true, "kinetic_energy": "Ta 92%"}, {"frequency_cm-1": 254, "symmetry": "B2", "relative_intensity": null, "raman_active": false, "kinetic_energy": "Ta 80%, O 20%"}, {"frequency_cm-1": 256, "symmetry": "E2", "relative_intensity": null, "raman_active": true, "kinetic_energy": "O 55%, Ta 44%"}, {"frequency_cm-1": 256, "symmetry": "A2 (∥ c)", "relative_intensity": 47, "raman_active": false, "kinetic_energy": "Ta 62%, O 36%"}, {"frequency_cm-1": 259, "symmetry": "B1", "relative_intensity": null, "raman_active": false, "kinetic_energy": "Ta 57%, O 43%"}, {"frequency_cm-1": 268, "symmetry": "E1 (⊥ c)", "relative_intensity": 50, "raman_active": true, "kinetic_energy": "O 51%, Ta 49%"}, {"frequency_cm-1": 273, "symmetry": "E2", "relative_intensity": null, "raman_active": true, "kinetic_energy": "O 83%, Ta 17%"}, {"frequency_cm-1": 277, "symmetry": "E1 (⊥ c)", "relative_intensity": 4, "raman_active": true, "kinetic_energy": "O 77%, Ta 22%"}, {"frequency_cm-1": 282, "symmetry": "A1", "relative_intensity": null, "raman_active": true, "kinetic_energy": "O 83%, Ta 17%"}, {"frequency_cm-1": 291, "symmetry": "B1", "relative_intensity": null, "raman_active": false, "kinetic_energy": "O 88%"}, {"frequency_cm-1": 291, "symmetry": "E1 (⊥ c)", "relative_intensity": 8, "raman_active": true, "kinetic_energy": "O 87%"}, {"frequency_cm-1": 293, "symmetry": "E2", "relative_intensity": null, "raman_active": true, "kinetic_energy": "O 61%, Ta 38%"}, {"frequency_cm-1": 304, "symmetry": "A1", "relative_intensity": null, "raman_active": true, "kinetic_energy": "O 98%"}, {"frequency_cm-1": 304, "symmetry": "A2 (∥ c)", "relative_intensity": 0, "raman_active": false, "kinetic_energy": "O 88%"}, {"frequency_cm-1": 308, "symmetry": "E1 (⊥ c)", "relative_intensity": 15, "raman_active": true, "kinetic_energy": "O 78%, Ta 21%"}, {"frequency_cm-1": 311, "symmetry": "E2", "relative_intensity": null, "raman_active": true, "kinetic_energy": "O 81%, Ta 18%"}, {"frequency_cm-1": 314, "symmetry": "B2", "relative_intensity": null, "raman_active": false, "kinetic_energy": "O 97%"}, {"frequency_cm-1": 318, "symmetry": "E1 (⊥ c)", "relative_intensity": 32, "raman_active": true, "kinetic_energy": "O 86%"}, {"frequency_cm-1": 323, "symmetry": "E2", "relative_intensity": null, "raman_active": true, "kinetic_energy": "O 76%, Ta 23%"}, {"frequency_cm-1": 336, "symmetry": "B1", "relative_intensity": null, "raman_active": false, "kinetic_energy": "O 97%"}, {"frequency_cm-1": 343, "symmetry": "A2 (∥ c)", "relative_intensity": 0, "raman_active": false, "kinetic_energy": "O 93%"}, {"frequency_cm-1": 343, "symmetry": "E1 (⊥ c)", "relative_intensity": 0, "raman_active": true, "kinetic_energy": "O 75%, Ta 25%"}, {"frequency_cm-1": 349, "symmetry": "E2", "relative_intensity": null, "raman_active": true, "kinetic_energy": "O 85%"}, {"frequency_cm-1": 351, "symmetry": "A1", "relative_intensity": null, "raman_active": true, "kinetic_energy": "O 96%"}, {"frequency_cm-1": 362, "symmetry": "E2", "relative_intensity": null, "raman_active": true, "kinetic_energy": "O 96%"}, {"frequency_cm-1": 373, "symmetry": "E1 (⊥ c)", "relative_intensity": 9, "raman_active": true, "kinetic_energy": "O 98%"}, {"frequency_cm-1": 374, "symmetry": "B2", "relative_intensity": null, "raman_active": false, "kinetic_energy": "O 95%"}, {"frequency_cm-1": 397, "symmetry": "E1 (⊥ c)", "relative_intensity": 1, "raman_active": true, "kinetic_energy": "O 97%"}, {"frequency_cm-1": 401, "symmetry": "E2", "relative_intensity": null, "raman_active": true, "kinetic_energy": "O 97%"}, {"frequency_cm-1": 422, "symmetry": "B1", "relative_intensity": null, "raman_active": false, "kinetic_energy": "O 81%, Ta 19%"}, {"frequency_cm-1": 428, "symmetry": "B2", "relative_intensity": null, "raman_active": false, "kinetic_energy": "O 91%"}, {"frequency_cm-1": 433, "symmetry": "A1", "relative_intensity": null, "raman_active": true, "kinetic_energy": "O 78%, Ta 22%"}, {"frequency_cm-1": 436, "symmetry": "B1", "relative_intensity": null, "raman_active": false, "kinetic_energy": "O 92%"}, {"frequency_cm-1": 446, "symmetry": "A2 (∥ c)", "relative_intensity": 4, "raman_active": false, "kinetic_energy": "O 99%"}, {"frequency_cm-1": 469, "symmetry": "E2", "relative_intensity": null, "raman_active": true, "kinetic_energy": "O 98%", "motion": "stretches Ta–O"}, {"frequency_cm-1": 473, "symmetry": "B2", "relative_intensity": null, "raman_active": false, "kinetic_energy": "O 96%"}, {"frequency_cm-1": 474, "symmetry": "A2 (∥ c)", "relative_intensity": 0, "raman_active": false, "kinetic_energy": "O 96%"}, {"frequency_cm-1": 480, "symmetry": "E1 (⊥ c)", "relative_intensity": 1, "raman_active": true, "kinetic_energy": "O 98%", "motion": "stretches Ta–O"}, {"frequency_cm-1": 480, "symmetry": "A1", "relative_intensity": null, "raman_active": true, "kinetic_energy": "O 95%"}, {"frequency_cm-1": 480, "symmetry": "B1", "relative_intensity": null, "raman_active": false, "kinetic_energy": "O 95%"}, {"frequency_cm-1": 485, "symmetry": "E2", "relative_intensity": null, "raman_active": true, "kinetic_energy": "O 98%", "motion": "stretches Ta–O"}, {"frequency_cm-1": 485, "symmetry": "E1 (⊥ c)", "relative_intensity": 100, "raman_active": true, "kinetic_energy": "O 98%", "motion": "stretches Ta–O"}, {"frequency_cm-1": 505, "symmetry": "A2 (∥ c)", "relative_intensity": 59, "raman_active": false, "kinetic_energy": "O 97%", "motion": "stretches Ta–O"}, {"frequency_cm-1": 514, "symmetry": "E2", "relative_intensity": null, "raman_active": true, "kinetic_energy": "O 99%", "motion": "stretches Ta–O"}, {"frequency_cm-1": 540, "symmetry": "E1 (⊥ c)", "relative_intensity": 20, "raman_active": true, "kinetic_energy": "O 99%", "motion": "stretches Ta–O"}, {"frequency_cm-1": 561, "symmetry": "A1", "relative_intensity": null, "raman_active": true, "kinetic_energy": "O 98%"}, {"frequency_cm-1": 563, "symmetry": "B2", "relative_intensity": null, "raman_active": false, "kinetic_energy": "O 99%"}, {"frequency_cm-1": 576, "symmetry": "E1 (⊥ c)", "relative_intensity": 0, "raman_active": true, "kinetic_energy": "O 99%", "motion": "stretches Ta–O"}, {"frequency_cm-1": 605, "symmetry": "E2", "relative_intensity": null, "raman_active": true, "kinetic_energy": "O 99%", "motion": "stretches Ta–O"}, {"frequency_cm-1": 627, "symmetry": "B1", "relative_intensity": null, "raman_active": false, "kinetic_energy": "O 100%", "motion": "stretches Ta–O"}, {"frequency_cm-1": 628, "symmetry": "A1", "relative_intensity": null, "raman_active": true, "kinetic_energy": "O 100%", "motion": "stretches Ta–O"}, {"frequency_cm-1": 632, "symmetry": "A2 (∥ c)", "relative_intensity": 0, "raman_active": false, "kinetic_energy": "O 100%", "motion": "stretches Ta–O"}, {"frequency_cm-1": 633, "symmetry": "B2", "relative_intensity": null, "raman_active": false, "kinetic_energy": "O 100%", "motion": "stretches Ta–O"}, {"frequency_cm-1": 659, "symmetry": "E1 (⊥ c)", "relative_intensity": 0, "raman_active": true, "kinetic_energy": "O 99%", "motion": "stretches Ta–O"}, {"frequency_cm-1": 660, "symmetry": "E2", "relative_intensity": null, "raman_active": true, "kinetic_energy": "O 99%", "motion": "stretches Ta–O"}, {"frequency_cm-1": 683, "symmetry": "E1 (⊥ c)", "relative_intensity": 10, "raman_active": true, "kinetic_energy": "O 99%", "motion": "stretches Ta–O"}, {"frequency_cm-1": 685, "symmetry": "E2", "relative_intensity": null, "raman_active": true, "kinetic_energy": "O 99%", "motion": "stretches Ta–O"}, {"frequency_cm-1": 707, "symmetry": "E2", "relative_intensity": null, "raman_active": true, "kinetic_energy": "O 99%", "motion": "stretches Ta–O"}, {"frequency_cm-1": 710, "symmetry": "E1 (⊥ c)", "relative_intensity": 3, "raman_active": true, "kinetic_energy": "O 99%", "motion": "stretches Ta–O"}, {"frequency_cm-1": 725, "symmetry": "B1", "relative_intensity": null, "raman_active": false, "kinetic_energy": "O 93%", "motion": "stretches Ta–O"}, {"frequency_cm-1": 826, "symmetry": "B2", "relative_intensity": null, "raman_active": false, "kinetic_energy": "O 98%", "motion": "stretches Ta–O"}, {"frequency_cm-1": 827, "symmetry": "A1", "relative_intensity": null, "raman_active": true, "kinetic_energy": "O 98%", "motion": "stretches Ta–O"}, {"frequency_cm-1": 889, "symmetry": "E1 (⊥ c)", "relative_intensity": 14, "raman_active": true, "kinetic_energy": "O 100%", "motion": "stretches Ta–O"}, {"frequency_cm-1": 890, "symmetry": "E2", "relative_intensity": null, "raman_active": true, "kinetic_energy": "O 100%", "motion": "stretches Ta–O"}, {"frequency_cm-1": 928, "symmetry": "E2", "relative_intensity": null, "raman_active": true, "kinetic_energy": "O 100%", "motion": "stretches Ta–O"}, {"frequency_cm-1": 929, "symmetry": "E1 (⊥ c)", "relative_intensity": 0, "raman_active": true, "kinetic_energy": "O 100%", "motion": "stretches Ta–O"}, {"frequency_cm-1": 932, "symmetry": "A2 (∥ c)", "relative_intensity": 28, "raman_active": false, "kinetic_energy": "O 98%", "motion": "stretches Ta–O"}, {"frequency_cm-1": 996, "symmetry": "B2", "relative_intensity": null, "raman_active": false, "kinetic_energy": "O 96%", "motion": "stretches Ta–O"}]}, "structure": {"cell": {"a": 6.237, "c": 20.11}, "sites": [["Bi", "2c", "1/3", "2/3", 0.25], ["Ta", "2d", "1/3", "2/3", 0.75], ["Ta", "12i", 0.0026, 0.3597, 0.9059], ["O", "4f", "1/3", "2/3", 0.1125], ["O", "4f", "1/3", "2/3", 0.5907], ["O", "6g", 0.3968, 0, 0], ["O", "12i", 0.0024, 0.2459, 0.4036], ["O", "12i", 0.0478, 0.4302, 0.8065]], "relaxed_in": "r²SCAN", "starting_structure": "a calculated one from the Materials Project"}, "ground_state": {"method": "r²SCAN", "program": "dft", "energy_above_hull_meV_per_atom": 9, "magnetic_order": "none"}, "notes_on_the_results": {"notes": ["The Born charges, as means over directions and each element's atoms, are 4.98 for Bi, 7.44 for Ta and −3.00 for O. A line's dipole needn't follow from the mean Born charges, since their principal values run from −6.56 to −0.96 for O.", "In this method a strain lowers the structure's energy, so it is mechanically unstable, and these values are for it undistorted.", "The remaining notes are on the crystal's structure and ground state.", "The crystal lies 9 meV per atom above another structure of this formula, a measured one (COD 1561859) in space group P-6c2.", "The ground state's band edges weren't searched for again with spin–orbit coupling, so its gap with that may be too wide.", "Without spin–orbit coupling, a wide gap in r²SCAN of an oxide of Bi is typically within about 10% of the measured edge of absorption."]}, "run_times": {"this_property": ["r²SCAN DFPT Γ-point phonons, permittivity and Born charges with their ground state (54 atoms, 32 k-points, further k-points of its own for the field's response): 5.5 min on 16 vCPUs (Intel Xeon)."]}}